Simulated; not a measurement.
{"formula": "NaGe3P3", "space_group": "Pmc2_1", "property": "a calculation that gave no result", "of": {"calculation": "a switching path"}, "method": {"name": "a switching path, for the crystal as relaxed in r²SCAN", "program": "The DFT code for the ground state"}, "notes": ["The remaining notes are on the crystal's structure and ground state.", "The gap in r²SCAN is typically 20 to 30% too narrow, by our tests."], "structure": {"cell": {"a": 3.63, "b": 8.412, "c": 10.444}, "sites": [["Na", "2a", 0, 0.1345, 0], ["Ge", "2a", 0, 0.2053, 0.2854], ["Ge", "2a", 0, 0.502, 0.8508], ["Ge", "2b", 0.5, 0.317, 0.5853], ["P", "2a", 0, 0.2725, 0.7209], ["P", "2b", 0.5, 0.129, 0.4226], ["P", "2b", 0.5, 0.434, 0.9875]], "relaxed_in": "r²SCAN", "starting_structure": "a measured one from the Crystallography Open Database"}, "ground_state": {"method": "r²SCAN", "program": "dft", "energy_above_hull_meV_per_atom": 0, "magnetic_order": "none"}, "notes_on_the_results": {"notes": ["The polarisation would be the change from a reference, a non-polar structure halfway to the reversed crystal, and each one that DFT was given couldn't be relaxed, or changed too far as it relaxed. The search found only far references, which take a large shear, or a shift of over 1.2 Å for some atom or 0.56 Å as a root mean square. A real crystal may well not switch by so long a route. Of five far references that were found, DFT was given only the one that a learned potential, PET-OMat, chose after relaxing each itself. No value here is the potential's."]}, "run_times": {"this_calculation": ["The learned potential PET-OMat, screening of polarisation-switching paths (14 atoms, 5 paths): 28 s on 4 vCPUs (AMD EPYC).", "r²SCAN relaxation, 3 runs (14 atoms): from 14 s (32 k-points, 21 steps) to 48 s (320 k-points, 6 steps) on 16 vCPUs, summing to 82 s.", "Together these used 24 vCPU-minutes."]}}